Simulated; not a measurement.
{"material": "amorphous Ga₅Se₈₁S₁₄", "family": "selector and phase-change alloys", "design": {"base": "Se", "second": "Ga", "second_percent": 5, "third": "S", "third_percent": 14, "fourth": null, "fourth_percent": 0}, "nominal_atomic_percent": {"Ga": 5.0, "S": 14.0, "Se": 81.0}, "method": "One cell of this glass, which learned potentials quenched from the melt and DFT then relaxed. One cell's values scatter about the glass's. The melts were cooled under a load, which was chosen to bring six trial glasses near their measured densities. So fast a quench leaves more disorder than a real glass has, and the composition may really crystallise or unmix. VASP then calculated the cells in r²SCAN+rVV10 at one k-point, without spin. A cell counts as relaxed if no force is over 0.15 eV/Å. A learned potential proposes how the ions follow a strain or a field, and directions in which it slides are pinned. That can leave one cell's modulus a fifth too high. The moduli are Voigt's averages, an upper bound. Neighbours are counted within 0.4 Å of the sum of their covalent radii but not across four-membered rings, and their means are over the atoms. The mean bond length averages each kind of bond's median. The formation energy is from the elements' crystals and molecules, whose runs had their own cutoff and k-meshes, with no correction. The electrons' responses are plain r²SCAN's. The spectrum is of independent electrons on a finer mesh, with the empty bands raised by HSE06's shift. Tauc's line is fitted where α is 100,000 to 400,000 per cm. The index is at 1550 nm, from that spectrum alone. The index leaves out the defects' absorption, below the Tauc gap or under 0.25 eV in r²SCAN. A nearly gapless cell's index can be a fifth from the others'.", "check_against_measurements": {"summary": "Against measurements on chalcogenide films and glasses, this method's mean error, and its root-mean-square error in a change, were: density 3% low and 4% (32 cases, and 1 with no value); Young's modulus 14% low and 20% (32 cases); index 7% high and 11% (18 cases); dielectric constant κ 4% high and 24% (8 cases, and 2 with no value); Tauc gap 22% low and 29% (27 cases). Over amorphous materials of all sorts, they were 1% high and 2% for 50 bond lengths, and 1% high and 13% for 53 coordination numbers. Between like materials the Tauc gap did no better than predicting no change. There were too few cases to judge dielectric constant κ. No formation energy or thermal conductivity was compared.", "properties": {"density": {"bar": "met", "least_change_taken_as_resolved": "10%"}, "Young's modulus": {"bar": "missed, with an error in a change of 20%, against a bar of 13% and 44% for predicting no change", "least_change_taken_as_resolved": "22%"}, "refractive index": {"bar": "missed, with an error in a change of 11%, against a bar of 3.5% and 22% for predicting no change", "least_change_taken_as_resolved": "13%"}, "mean bond length": {"bar": "missed, with an error in a change of 2.7% among films, against a bar of 2% and 22% for predicting no change", "least_change_taken_as_resolved": "4%"}, "mean coordination number": {"bar": "missed, with an error in a change of 13% (15% among films), against a bar of 10% and 69% for predicting no change", "least_change_taken_as_resolved": "17%"}}, "failed": {"Tauc gap, between like materials": "an error in a change of 29%, against a bar of 9% and 24% for predicting no change"}}, "atoms_in_the_cell": {"Ga": 6, "S": 14, "Se": 82}, "density_g_per_cm3": 4.008, "youngs_modulus_gpa": 12.103, "mean_coordination": 2.157, "mean_bond_length_angstrom": 2.336, "formation_energy_ev_per_atom": 0.005, "refractive_index": 2.58, "tauc_gap_ev": 1.348, "bulk_modulus_gpa": 10.953, "shear_modulus_gpa": 4.599, "hse06_gap_between_levels_at_gamma_ev": 0.287, "failures": ["It gave no response to a field. Its gap in r²SCAN is under 0.25 eV, which is too narrow for a finite field."], "structure_from_the_learned_potential": {"cubic_cell_side_angstrom": 14.495, "positions_angstrom": {"Ga": [[9.453, 10.32, 10.056], [8.679, 12.192, 13.897], [5.556, 13.329, 14.442], [7.544, 1.38, 14.353], [8.337, 10.664, 2.878], [9.269, 13.597, 11.161]], "S": [[14.315, 0.82, 14.032], [2.462, 3.922, 10.221], [6.655, 14.408, 7.212], [11.559, 10.068, 9.156], [12.16, 7.121, 1.969], [0.943, 11.89, 9.263], [0.031, 12.44, 3.667], [4.403, 11.962, 9.74], [0.598, 6.981, 11.28], [7.318, 13.181, 10.176], [6.663, 0.098, 1.448], [9.073, 14.416, 13.307], [2.923, 1.35, 0.448], [8.763, 3.12, 0.64]], "Se": [[5.357, 10.111, 10.352], [5.236, 14.457, 12.304], [10.888, 5.519, 1.071], [12.521, 3.92, 0.552], [13.81, 3.242, 5.392], [12.595, 13.892, 11.52], [12.19, 0.578, 13.57], [10.764, 2.51, 7.379], [6.275, 5.702, 2.584], [11.505, 10.927, 1.57], [2.162, 3.362, 6.819], [12.491, 13.246, 4.036], [5.76, 4.183, 0.892], [0.085, 13.074, 14.287], [3.525, 0.6, 3.759], [2.828, 11.48, 8.224], [9.309, 6.888, 5.398], [2.309, 10.364, 2.7], [0.806, 0.726, 10.748], [3.168, 3.963, 4.844], [1.332, 12.492, 5.423], [7.273, 4.398, 9.882], [8.063, 11.701, 8.665], [11.699, 11.425, 7.436], [0.539, 5.216, 2.782], [7.42, 3.385, 7.775], [4.025, 9.342, 5.191], [2.15, 12.509, 13.471], [12.097, 2.539, 3.958], [1.066, 6.945, 7.7], [9.643, 12.419, 1.728], [7.468, 8.152, 5.889], [13.069, 2.339, 7.505], [10.354, 9.326, 0.292], [10.179, 0.2, 6.987], [6.001, 2.156, 12.726], [8.967, 3.891, 4.142], [9.234, 7.398, 12.327], [1.686, 9.174, 4.658], [10.661, 4.58, 10.515], [0.409, 13.99, 8.755], [11.189, 10.284, 5.458], [2.507, 3.339, 14.033], [10.07, 7.045, 7.706], [0.481, 8.037, 0.655], [2.674, 8.702, 1.076], [2.224, 0.222, 5.631], [12.5, 3.405, 11.194], [8.718, 3.301, 11.335], [4.219, 7.464, 12.75], [3.433, 4.812, 1.042], [6.583, 11.213, 14.022], [8.268, 8.251, 10.351], [10.175, 11.483, 12.082], [3.739, 9.615, 12.087], [5.739, 6.578, 6.795], [3.596, 4.434, 8.448], [6.671, 4.242, 4.395], [3.44, 12.685, 0.941], [6.037, 11.303, 2.777], [8.85, 10.725, 5.262], [2.932, 1.774, 10.71], [2.199, 6.034, 4.264], [9.158, 2.135, 2.623], [7.508, 6.154, 13.292], [5.772, 11.995, 5.011], [1.737, 1.304, 2.296], [4.542, 8.506, 7.318], [9.433, 14.399, 4.871], [8.766, 8.529, 1.845], [13.591, 7.925, 7.037], [6.79, 14.271, 5.008], [6.067, 7.729, 14.248], [5.631, 1.805, 7.645], [11.017, 0.306, 10.088], [13.332, 8.146, 11.883], [12.771, 0.702, 2.708], [1.709, 8.045, 9.711], [14.185, 9.582, 13.519], [12.14, 6.127, 7.78], [13.493, 4.558, 13.019], [13.096, 6.244, 3.719]]}}, "structure_relaxed_by_dft": {"cubic_cell_side_angstrom": 14.49, "positions_angstrom": {"Ga": [[9.257, 10.339, 9.813], [8.624, 12.108, 13.915], [5.5, 13.313, 0.016], [7.563, 1.343, 14.299], [8.313, 10.474, 2.92], [9.302, 13.501, 11.131]], "S": [[14.305, 0.965, 13.875], [2.03, 3.867, 10.352], [6.31, 0.153, 7.003], [11.383, 10.045, 8.995], [12.496, 7.02, 1.744], [0.857, 11.891, 9.047], [14.32, 12.362, 3.682], [4.309, 11.962, 9.74], [0.605, 7.059, 11.347], [7.316, 13.358, 10.077], [6.623, 0.147, 1.436], [9.088, 14.316, 13.308], [2.772, 1.276, 0.088], [8.75, 3.157, 0.493]], "Se": [[5.103, 10.088, 10.539], [5.111, 14.368, 12.296], [11.237, 5.534, 0.664], [12.682, 3.726, 0.334], [13.835, 3.099, 5.339], [12.554, 13.577, 11.65], [12.168, 0.584, 13.47], [10.745, 2.632, 7.392], [6.278, 5.83, 2.52], [11.547, 10.872, 1.154], [2.124, 3.58, 7.025], [12.348, 13.261, 3.981], [5.748, 4.144, 1.004], [0.065, 13.202, 14.289], [3.676, 0.711, 3.57], [2.839, 11.566, 8.124], [9.419, 6.857, 6.13], [2.413, 10.548, 2.914], [0.678, 0.557, 10.787], [3.315, 4.074, 5.103], [1.293, 12.735, 5.311], [7.41, 4.405, 9.969], [7.965, 11.936, 8.515], [11.592, 11.478, 7.347], [0.608, 4.925, 2.829], [7.504, 3.625, 7.76], [4.397, 9.011, 5.298], [2.115, 12.585, 13.478], [12.091, 2.522, 3.857], [1.14, 7.366, 7.772], [9.66, 12.228, 1.72], [7.6, 8.154, 6.555], [13.008, 2.107, 7.358], [10.217, 9.168, 0.251], [9.832, 0.423, 7.05], [6.051, 1.988, 12.517], [9.064, 4.185, 3.975], [9.032, 7.566, 12.018], [2.01, 9.278, 4.821], [10.751, 4.804, 11.36], [0.34, 14.0, 8.677], [11.057, 10.316, 5.387], [2.844, 3.395, 13.658], [10.472, 6.332, 8.261], [0.809, 7.958, 0.959], [2.904, 8.946, 1.227], [2.142, 0.455, 5.287], [12.632, 3.472, 10.981], [8.885, 3.26, 11.381], [4.05, 7.475, 12.824], [3.406, 4.742, 0.925], [6.488, 11.171, 14.078], [8.088, 8.206, 9.961], [9.94, 11.277, 11.999], [3.542, 9.674, 12.338], [5.729, 6.664, 7.53], [3.34, 4.662, 8.821], [6.791, 4.558, 4.42], [3.358, 12.75, 0.979], [5.973, 10.945, 2.574], [8.703, 10.678, 5.325], [2.726, 1.76, 10.762], [2.272, 5.96, 4.186], [9.171, 2.342, 2.536], [7.459, 6.202, 13.127], [5.362, 11.153, 4.92], [1.928, 1.468, 2.057], [4.617, 8.673, 7.754], [9.23, 14.464, 4.905], [9.143, 8.346, 2.172], [13.577, 7.973, 6.887], [6.736, 0.091, 4.887], [5.994, 7.659, 14.203], [5.625, 2.198, 7.494], [11.166, 14.431, 9.991], [13.352, 8.02, 12.27], [12.681, 0.674, 2.586], [1.494, 8.427, 9.849], [14.281, 9.452, 13.879], [12.463, 5.881, 7.178], [13.937, 4.103, 12.863], [13.119, 6.023, 3.573]]}}, "run_times": ["melt and quench on a learned NEP in LAMMPS, and an anneal on PET-MAD-S 1.6, 6 runs (97 to 102 atoms): 1,039 to 1,304 s each on 4 vCPUs (AMD EPYC).", "r²SCAN+rVV10 relaxation in VASP, 6 runs (97 to 102 atoms): 1,195 to 3,204 s each on 16 vCPUs (AMD EPYC, Intel Xeon).", "r²SCAN response to a field in VASP (97 atoms): 1,667 s on 16 vCPUs (Intel Xeon).", "r²SCAN+rVV10 force constants in VASP (97 atoms): 820 s on 16 vCPUs (Intel Xeon).", "r²SCAN+rVV10 elastic constants in VASP, 5 runs (97 to 102 atoms): 1,092 to 1,786 s each on 16 vCPUs (AMD EPYC).", "HSE06 levels in VASP, 4 runs (97 to 102 atoms): 158 to 357 s each on 16 vCPUs (AMD EPYC, Intel Xeon).", "r²SCAN optical spectrum in VASP, 4 runs (97 to 102 atoms): 649 to 1,224 s each on 16 vCPUs (AMD EPYC, Intel Xeon).", "r²SCAN response to a field in VASP, with no result, 3 runs: 119 to 162 s each on 16 vCPUs (AMD EPYC).", "r²SCAN+rVV10 elastic constants in VASP, with no result: 556 s on 16 vCPUs (AMD EPYC)."]}